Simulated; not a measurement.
{"formula": "LiNbIrAl", "space_group": "F-43m", "property": "band gap", "method": {"name": "HSE06, without phonons or spin–orbit coupling, but for the values that name the coupling", "program": "dft", "known_error": "In our tests on nine compounds of Pd, Pt or Ir without moments, none an oxide, fluoride or chloride, HSE06 missed the measured gap by 0.3 eV on average, either way."}, "notes": ["In our tests on eight semiconductors of Ru or Ir, HSE06's gaps were 0.3 eV wider than measured on average, and r²SCAN's were the nearer in six.", "The change that spin–orbit coupling makes to the gap is from HSE06 made self-consistent with it."], "structure": {"cell": {"a": 6.139}, "sites": [["Li", "4a", 0, 0, 0], ["Nb", "4c", 0.25, 0.25, 0.25], ["Ir", "4b", 0.5, 0.5, 0.5], ["Al", "4d", 0.75, 0.75, 0.75]], "relaxed_in": "r²SCAN", "starting_structure": "a calculated one from the Open Quantum Materials Database"}, "values": {"band_gap_eV": 0.65, "gap_type": "indirect", "valence_top_at": "W", "conduction_bottom_at": "X", "least_direct_gap_eV": 1.53, "least_direct_gap_at": "X", "band_gap_with_spin_orbit_eV": 0.65, "least_direct_gap_with_spin_orbit_eV": 1.42}, "ground_state": {"method": "r²SCAN", "program": "dft", "energy_above_hull_meV_per_atom": 0, "band_gap_eV": 0.28, "band_gap_with_spin_orbit_eV": 0.26, "magnetic_order": "none"}, "run_times": {"this_property": ["HSE06 single point with band energies (4 atoms, 6×6×6 k-mesh, bands at 1 k-point): 7 s on 16 vCPUs (AMD EPYC).", "HSE06 single point (4 atoms, 4×4×4 k-mesh): 5 s on 16 vCPUs (Intel Xeon).", "HSE06+SOC single point (4 atoms, 4×4×4 k-mesh): 10 s on 16 vCPUs (AMD EPYC).", "Together these used 5.9 vCPU-minutes."]}}